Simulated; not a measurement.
{"series": "recombinative desorption, as the crystal changes (reaction: Cl* + H* → HCl(g); face: (001)-2×1; cover of the other sites: H; site: two neighbouring top atoms that aren't dimerised, of which only the first reacts; strain: strained by −1.5% in its plane)", "what_changes": "the crystal", "about": "These values are gathered from the members' own records, and the series may have further members that aren't given here. A pair of members is compared in the methods that have both. The methods disagree on it if two put it in opposite orders, each by more than any stated margin, and it's otherwise too close to tell if one is within that margin. Signs are counted likewise. A percentage is null where the mean size is within the margin. Agreement between methods doesn't show that they're right.", "quantities": [{"quantity": "the barrier from the lowest earlier minimum on the surface to the saddle, in eV", "methods_and_checks": ["Plane-wave PAW DFT on slabs in the DFT code, with no zero-point terms. A learned potential proposed the structures, r²SCAN+rVV10 converged them, and any other method is a single point on those. This sort of step missed our check against measurements. Against 6 measured barriers to the desorption of H₂ from Si, Ge and diamond, and of HCl and HBr from Ge, with zero-point terms added and the lowest of our mechanisms for each, r²SCAN+rVV10 was off by 0.33 eV on average (15% of their mean size), and too high in 4. On the same structures the error was 0.34 eV (15%) in HSE06-D3(BJ), 0.43 eV (19%) in rev-vdW-DF2, 0.49 eV (21%) in RPBE. Of 8 differences over 0.3 eV between those cases, r²SCAN+rVV10 had the right sign in 8, and was off by 0.63 eV (39%) on average. Most of the references rest on desorption peaks with an assumed prefactor, and are uncertain by about 15%. The largest misses, on diamond, are each for one mechanism. RPBE has no dispersion term, so can put a state that dispersion binds, as it does a large adsorbed molecule, far too high. The methods' agreement is therefore also counted without it. A value “on a cluster” is a hybrid's on the slab, corrected to the named method on a cluster that is cut from it, and so isn't independent of that hybrid's."], "members": [{"member": "Ge, with both atoms from the first of two neighbouring top atoms that aren't dimerised (GeH–Cl and GeH–H)", "r²SCAN+rVV10": 1.89, "CCSD(T) on a cluster": 2.15, "HSE06-D3(BJ)": 1.98, "rev-vdW-DF2": 1.63, "RPBE": 1.59, "ωB97M-V": 2.19}, {"member": "Si, with both atoms from the first of two neighbouring top atoms that aren't dimerised (SiH–Cl and SiH–H)", "r²SCAN+rVV10": 2.64, "CCSD(T) on a cluster": 2.93, "HSE06-D3(BJ)": 2.65, "rev-vdW-DF2": 2.38, "RPBE": 2.27, "ωB97M-V": 2.93}], "agreement": {"margin": 0.03, "all methods but CCSD(T) on a cluster and RPBE": {"on_each_member's_sign": {"agree": 2, "disagree": 0}, "on_each_pair's_order": {"agree": 1, "disagree": 0}}, "all methods": {"on_each_member's_sign": {"agree": 2, "disagree": 0}, "on_each_pair's_order": {"agree": 1, "disagree": 0}}, "HSE06-D3(BJ) against r²SCAN+rVV10": {"on_each_member's_sign": {"agree": 2, "disagree": 0}, "on_each_pair's_order": {"agree": 1, "disagree": 0}, "mean_difference": 0.05, "mean_absolute_difference_as_percent_of_the_mean_size": 2.2, "mean_absolute_difference_in_changes_between_members_as_percent_of_their_mean_size": 10.7}, "rev-vdW-DF2 against r²SCAN+rVV10": {"on_each_member's_sign": {"agree": 2, "disagree": 0}, "on_each_pair's_order": {"agree": 1, "disagree": 0}, "mean_difference": -0.26, "mean_absolute_difference_as_percent_of_the_mean_size": 11.5, "mean_absolute_difference_in_changes_between_members_as_percent_of_their_mean_size": 0.0}, "ωB97M-V against r²SCAN+rVV10": {"on_each_member's_sign": {"agree": 2, "disagree": 0}, "on_each_pair's_order": {"agree": 1, "disagree": 0}, "mean_difference": 0.295, "mean_absolute_difference_as_percent_of_the_mean_size": 13.0, "mean_absolute_difference_in_changes_between_members_as_percent_of_their_mean_size": 1.3}, "CCSD(T) on a cluster against r²SCAN+rVV10": {"on_each_member's_sign": {"agree": 2, "disagree": 0}, "on_each_pair's_order": {"agree": 1, "disagree": 0}, "mean_difference": 0.275, "mean_absolute_difference_as_percent_of_the_mean_size": 12.1, "mean_absolute_difference_in_changes_between_members_as_percent_of_their_mean_size": 4.0}, "RPBE against r²SCAN+rVV10": {"on_each_member's_sign": {"agree": 2, "disagree": 0}, "on_each_pair's_order": {"agree": 1, "disagree": 0}, "mean_difference": -0.335, "mean_absolute_difference_as_percent_of_the_mean_size": 14.8, "mean_absolute_difference_in_changes_between_members_as_percent_of_their_mean_size": 9.3}}}, {"quantity": "the largest rise on the whole way from the reactants to the products, any desorption included, in eV", "methods_and_checks": ["Plane-wave PAW DFT on slabs in the DFT code, with no zero-point terms. A learned potential proposed the structures, r²SCAN+rVV10 converged them, and any other method is a single point on those. This sort of step missed our check against measurements. Against 6 measured barriers to the desorption of H₂ from Si, Ge and diamond, and of HCl and HBr from Ge, with zero-point terms added and the lowest of our mechanisms for each, r²SCAN+rVV10 was off by 0.33 eV on average (15% of their mean size), and too high in 4. On the same structures the error was 0.34 eV (15%) in HSE06-D3(BJ), 0.43 eV (19%) in rev-vdW-DF2, 0.49 eV (21%) in RPBE. Of 8 differences over 0.3 eV between those cases, r²SCAN+rVV10 had the right sign in 8, and was off by 0.63 eV (39%) on average. Most of the references rest on desorption peaks with an assumed prefactor, and are uncertain by about 15%. The largest misses, on diamond, are each for one mechanism. RPBE has no dispersion term, so can put a state that dispersion binds, as it does a large adsorbed molecule, far too high. The methods' agreement is therefore also counted without it. A value “on a cluster” is a hybrid's on the slab, corrected to the named method on a cluster that is cut from it, and so isn't independent of that hybrid's."], "members": [{"member": "Ge, with both atoms from the first of two neighbouring top atoms that aren't dimerised (GeH–Cl and GeH–H)", "r²SCAN+rVV10": 1.89, "CCSD(T) on a cluster": 2.15, "HSE06-D3(BJ)": 1.98, "rev-vdW-DF2": 1.63, "RPBE": 1.59, "ωB97M-V": 2.19}, {"member": "Si, with both atoms from the first of two neighbouring top atoms that aren't dimerised (SiH–Cl and SiH–H)", "r²SCAN+rVV10": 2.64, "CCSD(T) on a cluster": 2.93, "HSE06-D3(BJ)": 2.65, "rev-vdW-DF2": 2.38, "RPBE": 2.27, "ωB97M-V": 2.93}], "agreement": {"margin": 0.03, "all methods but CCSD(T) on a cluster and RPBE": {"on_each_member's_sign": {"agree": 2, "disagree": 0}, "on_each_pair's_order": {"agree": 1, "disagree": 0}}, "all methods": {"on_each_member's_sign": {"agree": 2, "disagree": 0}, "on_each_pair's_order": {"agree": 1, "disagree": 0}}, "HSE06-D3(BJ) against r²SCAN+rVV10": {"on_each_member's_sign": {"agree": 2, "disagree": 0}, "on_each_pair's_order": {"agree": 1, "disagree": 0}, "mean_difference": 0.05, "mean_absolute_difference_as_percent_of_the_mean_size": 2.2, "mean_absolute_difference_in_changes_between_members_as_percent_of_their_mean_size": 10.7}, "rev-vdW-DF2 against r²SCAN+rVV10": {"on_each_member's_sign": {"agree": 2, "disagree": 0}, "on_each_pair's_order": {"agree": 1, "disagree": 0}, "mean_difference": -0.26, "mean_absolute_difference_as_percent_of_the_mean_size": 11.5, "mean_absolute_difference_in_changes_between_members_as_percent_of_their_mean_size": 0.0}, "ωB97M-V against r²SCAN+rVV10": {"on_each_member's_sign": {"agree": 2, "disagree": 0}, "on_each_pair's_order": {"agree": 1, "disagree": 0}, "mean_difference": 0.295, "mean_absolute_difference_as_percent_of_the_mean_size": 13.0, "mean_absolute_difference_in_changes_between_members_as_percent_of_their_mean_size": 1.3}, "CCSD(T) on a cluster against r²SCAN+rVV10": {"on_each_member's_sign": {"agree": 2, "disagree": 0}, "on_each_pair's_order": {"agree": 1, "disagree": 0}, "mean_difference": 0.275, "mean_absolute_difference_as_percent_of_the_mean_size": 12.1, "mean_absolute_difference_in_changes_between_members_as_percent_of_their_mean_size": 4.0}, "RPBE against r²SCAN+rVV10": {"on_each_member's_sign": {"agree": 2, "disagree": 0}, "on_each_pair's_order": {"agree": 1, "disagree": 0}, "mean_difference": -0.335, "mean_absolute_difference_as_percent_of_the_mean_size": 14.8, "mean_absolute_difference_in_changes_between_members_as_percent_of_their_mean_size": 9.3}}}, {"quantity": "the reaction energy, in eV", "methods_and_checks": ["Plane-wave PAW DFT on slabs in the DFT code, with no zero-point terms. A learned potential proposed the structures, r²SCAN+rVV10 converged them, and any other method is a single point on those. This sort of step missed our check against measurements. Against 6 measured barriers to the desorption of H₂ from Si, Ge and diamond, and of HCl and HBr from Ge, with zero-point terms added and the lowest of our mechanisms for each, r²SCAN+rVV10 was off by 0.33 eV on average (15% of their mean size), and too high in 4. On the same structures the error was 0.34 eV (15%) in HSE06-D3(BJ), 0.43 eV (19%) in rev-vdW-DF2, 0.49 eV (21%) in RPBE. Of 8 differences over 0.3 eV between those cases, r²SCAN+rVV10 had the right sign in 8, and was off by 0.63 eV (39%) on average. Most of the references rest on desorption peaks with an assumed prefactor, and are uncertain by about 15%. The largest misses, on diamond, are each for one mechanism. RPBE has no dispersion term, so can put a state that dispersion binds, as it does a large adsorbed molecule, far too high. The methods' agreement is therefore also counted without it. A value “on a cluster” is a hybrid's on the slab, corrected to the named method on a cluster that is cut from it, and so isn't independent of that hybrid's."], "members": [{"member": "Ge, with both atoms from the first of two neighbouring top atoms that aren't dimerised (GeH–Cl and GeH–H)", "r²SCAN+rVV10": 1.46, "CCSD(T) on a cluster": 1.59, "HSE06-D3(BJ)": 1.48, "rev-vdW-DF2": 1.15, "RPBE": 0.8, "ωB97M-V": 1.59}, {"member": "Si, with both atoms from the first of two neighbouring top atoms that aren't dimerised (SiH–Cl and SiH–H)", "r²SCAN+rVV10": 2.42, "CCSD(T) on a cluster": 2.51, "HSE06-D3(BJ)": 2.4, "rev-vdW-DF2": 2.18, "RPBE": 1.78, "ωB97M-V": 2.52}], "agreement": {"margin": 0.03, "all methods but CCSD(T) on a cluster and RPBE": {"on_each_member's_sign": {"agree": 2, "disagree": 0}, "on_each_pair's_order": {"agree": 1, "disagree": 0}}, "all methods": {"on_each_member's_sign": {"agree": 2, "disagree": 0}, "on_each_pair's_order": {"agree": 1, "disagree": 0}}, "HSE06-D3(BJ) against r²SCAN+rVV10": {"on_each_member's_sign": {"agree": 2, "disagree": 0}, "on_each_pair's_order": {"agree": 1, "disagree": 0}, "mean_difference": 0.0, "mean_absolute_difference_as_percent_of_the_mean_size": 1.0, "mean_absolute_difference_in_changes_between_members_as_percent_of_their_mean_size": 4.2}, "rev-vdW-DF2 against r²SCAN+rVV10": {"on_each_member's_sign": {"agree": 2, "disagree": 0}, "on_each_pair's_order": {"agree": 1, "disagree": 0}, "mean_difference": -0.275, "mean_absolute_difference_as_percent_of_the_mean_size": 14.2, "mean_absolute_difference_in_changes_between_members_as_percent_of_their_mean_size": 7.3}, "ωB97M-V against r²SCAN+rVV10": {"on_each_member's_sign": {"agree": 2, "disagree": 0}, "on_each_pair's_order": {"agree": 1, "disagree": 0}, "mean_difference": 0.115, "mean_absolute_difference_as_percent_of_the_mean_size": 5.9, "mean_absolute_difference_in_changes_between_members_as_percent_of_their_mean_size": 3.1}, "CCSD(T) on a cluster against r²SCAN+rVV10": {"on_each_member's_sign": {"agree": 2, "disagree": 0}, "on_each_pair's_order": {"agree": 1, "disagree": 0}, "mean_difference": 0.11, "mean_absolute_difference_as_percent_of_the_mean_size": 5.7, "mean_absolute_difference_in_changes_between_members_as_percent_of_their_mean_size": 4.2}, "RPBE against r²SCAN+rVV10": {"on_each_member's_sign": {"agree": 2, "disagree": 0}, "on_each_pair's_order": {"agree": 1, "disagree": 0}, "mean_difference": -0.65, "mean_absolute_difference_as_percent_of_the_mean_size": 33.5, "mean_absolute_difference_in_changes_between_members_as_percent_of_their_mean_size": 2.1}}}]}